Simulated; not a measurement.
{"formula": "Ag3Au4Ga", "space_group": "I4/mmm", "property": "electric field gradients and quadrupole couplings", "method": {"name": "r²SCAN", "program": "dft", "known_error": "These runs use's own PAW data, which differ from the ground state's."}, "notes": ["The gradients are for atoms at rest. Vzz is the tensor's principal value of largest size. A coupling is the size of eQVzz/h, for the isotope's tabulated quadrupole moment Q (Stone, IAEA, INDC(NDS)-0833, 2021). A site's number counts its element's sites in the structure's order.", "Spin–orbit coupling is left out, which can move the gradients at and beside Au. In our tests it moved some heavy elements' by next to nothing, and Bi's in Bi₂Se₃ by over half."], "caution": "Some of these results are doubtful; see the notes after them.", "values": {"sites": {"Ag1": {"Vzz_1e21_V_per_m2": -4.84, "asymmetry": 0.0}, "Ag2": {"Vzz_1e21_V_per_m2": -1.48, "asymmetry": 0.0}, "Au": {"Vzz_1e21_V_per_m2": -6.1, "asymmetry": 0.86, "Vzz_axis": "at right angles to c", "isotope": "197Au", "quadrupole_coupling_size_MHz": 80.7, "highest_NQR_line_MHz": 45.1}, "Ga": {"Vzz_1e21_V_per_m2": -0.23, "asymmetry": 0.0, "isotope": "69Ga", "quadrupole_coupling_size_MHz": 0.961, "highest_NQR_line_MHz": 0.48}}}, "structure": {"cell": {"a": 4.14, "c": 16.067}, "sites": [["Ag", "2a", 0, 0, 0], ["Ag", "4e", 0, 0, 0.2483], ["Au", "8g", 0, 0.5, 0.1219], ["Ga", "2b", 0, 0, 0.5]], "relaxed_in": "r²SCAN", "starting_structure": "a calculated one from the Alexandria database"}, "ground_state": {"method": "r²SCAN", "program": "dft", "energy_above_hull_meV_per_atom": 39, "magnetic_order": "none"}, "notes_on_the_results": {"notes": ["By Löwdin's projections in the DFT code, Au's d orbitals hold 9.74 electrons, and dxy + dx²−y² − (dxz + dyz)/2 − dz² is −0.02, with z along the axis of Vzz. These counts move charge from anions to cations, so they compare only between sites with like neighbours, and to about 0.03 electron. A positive imbalance makes Vzz more positive, but uneven p orbitals, which aren't counted, often outweigh it.", "The gradient at Au is less sure than the known error says. Those of linear gold(I) were 11 to 38% too small, and those of square-planar gold(III) up to 1.9 mm/s off, most of all where the measured one is near zero.", "At Ag1, Ag2 and Ga, a coarser mesh of k-points may change the gradient by up to a quarter, or by 0.04 × 10²¹ V/m² where it is small.", "Where the asymmetry is near 1, Vzz's sign and axis say little."]}, "run_times": {"this_property": ["r²SCAN single point with electric field gradients (8 atoms, 3,087 k-points): 2.1 min on 4 vCPUs (Intel Xeon).", "r²SCAN single point with electric field gradients on a coarser k-mesh as a check (8 atoms, 1,600 k-points): 31 s on 4 vCPUs (Intel Xeon).", "r²SCAN single point (8 atoms, 675 k-points): 24 s on 4 vCPUs (AMD EPYC).", "Together these used 12 vCPU-minutes."]}}